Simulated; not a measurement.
{"formula": "TaW6Mo", "space_group": "P4/mmm", "property": "orbital make-up of the electronic states", "method": {"name": "r²SCAN, with Löwdin's projections of the states", "program": "our DFT code", "known_error": "In our tests on 61 crystals, our DFT code and VASP agreed within 0.05 eV on a centre and 1 point on a share nine times in ten, but another choice of orbitals often changes a share by 10 to 60% of itself, and typically moves a centre by 0.1 eV, or by 0.3 for an early metal's d and 0.7 for a metal's p."}, "notes": ["Our DFT code projects the states on free atoms' orbitals, made orthogonal by Löwdin's method, and our own script averages over energy, so counts and shares are approximate.", "A shell's centre is the mean energy of the middle 80% of its filled states, over all its element's atoms, and its marks are the means around their 10% and 90% points. Its count includes its share of the bonds, so a formally empty shell has one too.", "Energies are from the Fermi level, and states are counted down to −17 eV. A shell may have gaps between its marks, so its centre is a mean and needn't be a level. Weight in a distant band can pull a mark far out, and the centre too.", "Densities of states are of both spins, and are converged to about 5%, except beside narrow peaks and in dips. Those at the Fermi level are averaged over about 0.1 eV, so beside a steep edge they take in its tail.", "The rest of the states lies in shells that aren't named, such as most elements' outer s, or in no orbital, as between the atoms. Most metals' empty p shells aren't projected on, so their neighbours' counts and shares take in part of that weight.", "These states are calculated without spin–orbit coupling, which would split Ta 5d and W 5d."], "structure": {"cell": {"a": 4.494, "c": 6.371}, "sites": [["Ta", "1a", 0, 0, 0], ["W", "1b", 0, 0, 0.5], ["W", "1c", 0.5, 0.5, 0], ["W", "4i", 0, 0.5, 0.2528], ["Mo", "1d", 0.5, 0.5, 0.5]], "relaxed_in": "r²SCAN", "starting_structure": "a calculated one from the Open Quantum Materials Database"}, "values": {"filled_shells": {"Ta 5d": {"electrons_per_atom": 4.0, "centre_eV": -2.79, "lower_mark_eV": -5.2, "upper_mark_eV": -1.0}, "W 5d": {"electrons_per_atom": 4.9, "centre_eV": -2.94, "lower_mark_eV": -5.1, "upper_mark_eV": -1.2}, "Mo 4d": {"electrons_per_atom": 5.2, "centre_eV": -3.01, "lower_mark_eV": -5.2, "upper_mark_eV": -1.2}}, "states_at_the_fermi_level_per_eV_per_atom": 0.34, "mean_states_per_eV_per_atom_in_ranges_from_the_fermi_level": {"−1.5 to 0 eV": 0.63, "−0.3 to 0 eV": 0.34, "0 to 0.3 eV": 0.36, "0 to 1.5 eV": 0.59}, "shares_at_the_fermi_level_percent": {"W 5d": 61, "Mo 4d": 11, "Ta 5d": 10, "the rest": 18}, "states_at_the_fermi_level_per_eV_per_atom_of_its_element": {"Ta 5d": 0.26, "W 5d": 0.28, "Mo 4d": 0.29}}, "ground_state": {"method": "r²SCAN", "program": "our DFT code", "energy_above_hull_meV_per_atom": 10, "magnetic_order": "none"}, "notes_on_the_results": {"notes": ["Within 1.5 eV of the Fermi level the density of states, per eV and atom and averaged over about 0.1 eV, is highest (1.35) at the lower end of that range. Within 1.5 eV of the Fermi level it is lowest (0.34) at the Fermi level."]}, "run_times": {"this_property": ["Our DFT code, r²SCAN single point with density of states (8 atoms, 384 k-points, 2,475-point k-mesh for the density of states): 15 s on 16 vCPUs (AMD EPYC)."]}}